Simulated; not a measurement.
{"formula": "La4Mn2As5", "space_group": "P-3m1", "property": "altermagnetism and spin splitting", "method": {"name": "r²SCAN+rVV10", "program": "dft", "known_error": "Its classing of a given order agreed with a second analysis for all 137 antiferromagnets in our tests, so it is as sure as the calculated order and structure."}, "notes": ["In the calculated order, spins are opposed in all of the Mn–Mn pairs at 3.03 Å and in none at 4.31 Å. The real crystal's pattern can be another.", "The remaining notes are on the crystal's structure and ground state.", "r²SCAN+rVV10 can give a metal moments that are too large, or that the real one lacks, and can choose the wrong order."], "values": {"is_altermagnet": false, "largest_spin_moment_within_a_sphere_μB": 4.0}, "structure": {"cell": {"a": 4.313, "c": 17.774}, "sites": [["La", "2c", 0, 0, 0.2995], ["La", "2d", "1/3", "2/3", 0.1], ["Mn", "2d", "1/3", "2/3", 0.5484], ["As", "1a", 0, 0, 0], ["As", "2d", "1/3", "2/3", 0.4073], ["As", "2d", "1/3", "2/3", 0.7971]], "relaxed_in": "r²SCAN+rVV10", "starting_structure": "a calculated one from the Open Quantum Materials Database"}, "ground_state": {"method": "r²SCAN+rVV10", "program": "dft", "energy_above_hull_meV_per_atom": 0, "magnetic_order": "antiferromagnetic"}, "notes_on_the_results": {"notes": ["It isn't an altermagnet, since an inversion takes one spin's atoms to the other's, which makes the two spins' bands the same at every k-point. None of the orders that were searched is one."]}}